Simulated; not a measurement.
{"formula": "La2Ti2SiO9", "space_group": "C2/m", "property": "refractive index and optical absorption", "method": {"name": "r²SCAN by independent particles, moved to HSE06's gap, without excitons, local fields, phonons or spin–orbit coupling", "program": "dft", "known_error": "In our tests on 54 crystals with direct gaps over 1.2 eV, it missed the refractive index measured below the gap by 3% on average, while Abbe numbers were about a quarter too high, and absorption near the edge was often only half the measured."}, "notes": ["r²SCAN misplaces the f levels of La, so the transitions from or to them are unreliable.", "The onsets share the error of HSE06's gap. In our tests on 35 oxides of early transition metals to which it gave over 4 eV, HSE06's gap was always wider than the measured one, mostly an edge of absorption, by 1.0 eV on average.", "Coordinates of k are in the reciprocal axes of the conventional cell.", "The remaining notes are on the crystal's structure and ground state.", "In a wide-gap oxide of Ti, V, Nb, Ta, Mo or W, the gap in r²SCAN is typically 0 to 15% below the measured edge of absorption, by our tests."], "structure": {"cell": {"a": 17.025, "b": 5.744, "c": 7.66, "beta": 111.09}, "sites": [["La", "4i", 0.1057, 0, 0.6947], ["La", "4i", 0.2114, 0, 0.3042], ["Ti", "4g", 0, 0.2412, 0], ["Ti", "4i", 0.4187, 0, 0.5523], ["Si", "4i", 0.3382, 0, 0.0208], ["O", "4h", 0, 0.2783, 0.5], ["O", "4i", 0.0242, 0, 0.1779], ["O", "4i", 0.2451, 0, 0.8695], ["O", "4i", 0.3463, 0, 0.2368], ["O", "4i", 0.4726, 0, 0.814], ["O", "8j", 0.1169, 0.2576, 0.0126], ["O", "8j", 0.1605, 0.2604, 0.4819]], "relaxed_in": "r²SCAN", "starting_structure": "a measured one from the Crystallography Open Database"}, "values": {"refractive_index_at_long_wavelengths": 2.06, "electronic_permittivity": 4.23, "refractive_index_at_589_nm": 2.11, "refractive_index_at_589_nm_by_polarisation": {"at 7° from c": 2.04, "nearly perpendicular to the bc plane": 2.13, "along b": 2.15}, "birefringence_at_long_wavelengths": 0.098, "birefringence_at_589_nm": 0.109, "abbe_number": 29, "onset_of_direct_absorption_at_1_per_μm_eV": 4.5, "onset_above_band_gap_eV": 0.24, "onset_of_direct_absorption_at_10_per_μm_eV": 4.86, "direct_absorption_at_589_nm_per_μm": 0, "efficiency_of_an_ideal_solar_cell_0.5_μm_thick_by_direct_absorption_percent": 0.0}, "ground_state": {"method": "r²SCAN", "program": "dft", "energy_above_hull_meV_per_atom": 0, "magnetic_order": "none"}, "notes_on_the_results": {"notes": ["Every transition is moved up by 1.16 eV, which makes the least direct gap 4.27 eV, as in HSE06. That is also its band gap, to within 0.02 eV.", "The transition across r²SCAN's least direct gap, at the zone-boundary point k = (1, 0, 0), is forbidden or nearly so: its Kane energy 2|p|²/m is under 0.01 eV. The first transition at that point whose mean Kane energy is 1 eV or more lies 0.78 eV higher.", "Some polarisation reaches 1 per μm at 4.44 eV, and at 4.60 eV all of them do, a spread of 0.17 eV. The first polarisation lies along b and the last at 7° from a, 90° apart.", "Up to 11 eV, the mean ε₂, smoothed, has peaks of 4.4 at 6.0 eV, 4.2 at 7.3 eV, 5.1 at 8.6 eV and 5.3 at 10.2 eV."]}, "run_times": {"this_property": ["HSE06 single point with band energies (28 atoms, 16 k-points, bands at 2 k-points): 25 s on 16 vCPUs (AMD EPYC).", "r²SCAN single point with independent-particle optics, 2 runs (28 atoms, 48 k-points): 42 s (1 k-point for the optics, 111 empty bands) and 14 min (146 empty bands) on 4 vCPUs (AMD EPYC).", "Together these used 67 vCPU-minutes."]}}